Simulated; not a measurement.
{"formula": "HfTi2Te4", "space_group": "C2/m", "property": "plasma frequency and Fermi velocity", "method": {"name": "r²SCAN+rVV10", "program": "The DFT code and BoltzTraP2 26.3.1", "known_error": "In our tests on 28 metals, its plasma frequencies missed the measured ones by 13% in the median and were mostly too high, most of all in the magnets Fe and FeSn, at 1.7 and 2.6 times the measured."}, "notes": ["BoltzTraP2 interpolated the bands from 352 irreducible k-points. The sums over the Fermi surface are at 300 K, without spin–orbit coupling. The plasma frequency is Drude's, unscreened. All electrons are taken to have one mean free path λ, which isn't calculated. Correlations that make electrons heavier are left out.", "These are the figures of the magnetic order that is given, and can change much with that order.", "The remaining notes are on the crystal's structure and ground state.", "r²SCAN+rVV10 can give a metal moments that are too large, or that the real one lacks, and can choose the wrong order."], "caution": "The crystal's structure or ground state is in some doubt; see the notes after the results.", "values": {"plasma_frequency_eV": 1.75, "rms_fermi_velocity_1e5_m_per_s": 2.78, "resistivity_times_mean_free_path_1e-16_ohm_m2": 46.6, "lowest_plasma_frequency_eV": 1.3, "highest_plasma_frequency_eV": 2.2, "resistivity_times_mean_free_path_along_best_axis_1e-16_ohm_m2": 27.4, "resistivity_times_mean_free_path_along_worst_axis_1e-16_ohm_m2": 87.6, "spin_polarisation_of_current_percent": 19}, "structure": {"cell": {"a": 14.564, "b": 3.927, "c": 7.14, "beta": 119.22}, "sites": [["Hf", "2a", 0, 0, 0], ["Ti", "4i", 0.2459, 0, 0.1984], ["Te", "4i", 0.1119, 0, 0.7647], ["Te", "4i", 0.363, 0, 0.6891]], "relaxed_in": "r²SCAN+rVV10", "starting_structure": "a calculated one from the Alexandria database"}, "ground_state": {"method": "r²SCAN+rVV10", "program": "dft", "energy_above_hull_meV_per_atom": 27, "magnetic_order": "ferromagnetic", "kind_of_order_is_decided_in_this_method": false}, "notes_on_the_results": {"notes": ["The plasma frequency is 2.20 eV along b, 1.62 at 8° from a and 1.30 at 8° from the normal to the ab plane, with a root mean square of 1.75.", "The resistivity times λ is 27.4 × 10⁻¹⁶ Ω m² along b, 60.3 at 8° from a and 87.6 at 8° from the normal to the ab plane, with a harmonic mean of 46.6.", "The mean plasma frequency is 1.35 eV for the majority spin and 1.11 eV for the minority spin, which add in squares. In these sums the two spins have 0.26 and 0.12 states per eV and atom, with root-mean-square velocities of 2.60 and 3.13 × 10⁵ m/s. With one relaxation time, the current's spin polarisation is 19%, in favour of the majority spin.", "The remaining notes are on the crystal's structure and ground state.", "The magnetic order is undecided, since the lowest states are too close to rank with confidence."]}, "run_times": {"this_property": ["r²SCAN+rVV10 single point with band energies, 3 runs (7 atoms, 640 k-points, spin-polarised): from 32 s (bands at 137 k-points) to 40 s (bands at 352 k-points) on 16 vCPUs (AMD EPYC), summing to 1.8 min.", "BoltzTraP2, band interpolation and Boltzmann transport, 2 runs (7 atoms, 10 bands): 4 s (137 irreducible k-points) and 5 s (352 irreducible k-points) on 4 vCPUs (AMD EPYC).", "Together these used 29 vCPU-minutes."]}}